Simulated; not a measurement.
{"material": "amorphous SiO₂/largely crystalline HfO₂ with an oxide layer of 75% B and 25% Ba", "family": "dipole layers between amorphous silica and largely crystalline hafnia", "design": {"dopant": "B", "codopant": "Ba", "share": 25}, "added_cations_1e14_per_cm2": {"B": 5.44, "Ba": 1.81}, "method": "Learned potentials made this structure. NEP89 quenched the two films, and PET-MAD relaxed them, and then, with every mass set to 25 u, melted the middle of the stack at 5000 K, held it at 3200 K for 4.5 ps, cooled it to 1400 K in 9 ps and then to 100 K, and relaxed it. r²SCAN at 500 eV (PAW, Γ point, dipole correction) then relaxed it for up to 12 steps, towards 0.12 eV/Å. Atoms tagged 0 stayed where the potentials put them, and those tagged 2 moved as one body. The undoped stacks' and crystalline oxides' values were calculated beforehand in the DFT code, with the same PAW files. A threshold shift is the vacuum step of a blank, which is the same stack with a layer of HfO₂, less this stack's.", "check_against_measurements": "This method missed its check: for six elements, differences between mean shifts were 0.32 V off, where 0.25 was allowed and predicting no change gives 0.44. That supports a large change's direction, and not its size. The other quantities are unchecked. No measured shift was compared for B. No measured shift was compared for Ba.", "limits": "There is no silicon channel, gate metal or fixed charge, and the layer was put at the interface by hand. The potentials have no explicit long-range electrostatics. PET-MAD's energies favour large dipoles more than r²SCAN's do, so it probably exaggerates differences between layers. The slab's free faces can set its gap. The melt's height is fixed by an assumed volume for each oxide, which the added thickness mostly repeats.", "note": "This is one small glass. Its step scatters from glass to glass by 0.6 to 1.2 V, depending on the layer, so only the mean of many is a prediction. A state's shares are as the DFT code divides it among the atoms, and another division would give other shares.", "zero_of_the_shifts": "The blank only adds HfO₂ to HfO₂, which should shift nothing, yet its vacuum step lies 0.26 ± 0.05 V from that of the stack with no layer, for an unknown cause. So the zero of these shifts is unsure by about that much, and those from the blank were mostly more negative than the measured ones.", "threshold_shift_of_all_cells_V": {"mean": -0.662, "standard_error": 0.083, "cells": 128, "mean_from_the_stack_with_no_layer": -0.397}, "r2SCAN": {"vacuum_step_hafnia_less_silica_eV": 0.547, "slab_gap_eV": 3.633, "highest_filled_state_shares": {"Si": 0.0, "O": 0.95, "Hf": 0.05, "B": 0.0, "Ba": 0.0}, "lowest_empty_state_shares": {"Si": 0.27, "O": 0.71, "Hf": 0.0, "B": 0.0, "Ba": 0.02}, "threshold_shift_V": -2.152, "largest_force_left_eV_per_angstrom": 0.057, "dopants": {"B": {"effective_coordination_number": 3.11, "oxygen_bond_angstrom": 1.391, "share_of_its_oxygens_on_Si": 0.2, "share_of_its_oxygens_on_Hf": 0.53}, "Ba": {"effective_coordination_number": 5.28, "oxygen_bond_angstrom": 2.763, "share_of_its_oxygens_on_Si": 0.55, "share_of_its_oxygens_on_Hf": 0.36}}, "Si_O_Si_bridges": 43, "oxygens_on_one_Si": 9, "O_O_bonds": 0}, "structure_from_the_learned_potentials": {"cell_angstrom": [10.5, 10.5, 29.0], "elements": "Si Si O O Si O O Si O Si Si Si O O O O Si Si O O O O Si O O O O O Si O Si O O O O O Si O Si O Si O O O O O O O O O Si O Si Si Si Si O Si O O O O O Si Si O O O O O O Si O Hf O Hf O O O O O O O O O Hf O Hf Hf O O O O O O Hf Hf O Hf Hf O O O O O O Hf Hf O Hf Hf Hf O O Hf O Hf O O Hf O Hf O O Hf Hf O Hf O O O O O O Hf O O O O Hf O Hf O O B O O B O O B O B O O B O O Ba O O B Ba", "tags": "0110000100011010001011010101101001010110101110000001011100011110110101012221211111212112122112121111211222211121222122222222121122211122112211111111111111111111111", "positions_angstrom": [[4.136, 7.156, 6.319], [7.71, 9.887, 12.038], [7.53, 2.831, 11.011], [8.192, 3.64, 8.637], [0.783, 10.255, 5.97], [3.46, 0.611, 9.003], [5.888, 6.121, 8.537], [4.231, 6.36, 11.678], [10.328, 5.417, 7.915], [1.398, 2.364, 6.464], [1.23, 7.497, 5.89], [6.782, 7.123, 13.279], [8.951, 9.504, 11.081], [1.045, 3.868, 6.04], [2.718, 2.857, 10.156], [9.166, 0.664, 8.836], [3.33, 0.616, 7.395], [4.938, 7.411, 8.934], [5.293, 6.587, 12.851], [4.761, 0.127, 6.856], [8.506, 0.239, 13.177], [8.638, 4.632, 15.667], [5.347, 4.935, 7.515], [3.09, 0.753, 11.792], [4.253, 4.158, 8.424], [6.938, 8.627, 12.659], [7.31, 9.97, 7.072], [1.213, 6.307, 9.925], [10.352, 9.179, 10.376], [4.71, 5.647, 6.199], [8.724, 3.458, 10.148], [0.608, 2.029, 7.845], [0.932, 1.259, 5.335], [0.695, 0.087, 9.973], [3.703, 7.352, 7.877], [4.392, 4.854, 11.043], [5.804, 9.42, 7.14], [5.012, 2.295, 10.421], [9.256, 5.414, 12.317], [8.168, 1.87, 6.69], [0.031, 1.372, 9.211], [9.794, 10.191, 6.567], [4.097, 8.743, 18.029], [6.671, 0.386, 11.289], [2.693, 6.581, 12.12], [0.265, 6.257, 5.446], [1.03, 7.616, 7.519], [5.348, 8.243, 6.072], [2.071, 10.156, 6.989], [5.714, 8.797, 8.644], [7.937, 3.423, 7.063], [10.111, 2.538, 10.265], [8.584, 0.428, 7.314], [3.459, 1.368, 10.428], [4.088, 3.722, 9.974], [1.266, 6.919, 11.447], [6.418, 3.913, 6.887], [10.377, 4.962, 6.353], [2.784, 7.264, 5.462], [4.506, 7.395, 10.465], [0.982, 8.519, 11.34], [9.177, 4.849, 10.789], [3.113, 5.841, 15.132], [0.256, 6.779, 8.684], [6.304, 1.95, 11.599], [7.899, 6.24, 12.507], [2.973, 2.084, 6.766], [9.878, 8.017, 9.304], [0.846, 8.879, 5.119], [0.072, 6.344, 12.347], [8.918, 4.305, 6.108], [2.043, 4.595, 15.091], [3.55, 0.334, 23.817], [10.17, 7.332, 22.353], [6.036, 2.083, 22.053], [8.862, 5.344, 19.748], [6.034, 5.582, 22.06], [4.534, 7.335, 20.253], [10.015, 0.549, 20.263], [4.707, 4.035, 20.163], [7.072, 8.164, 17.482], [1.437, 9.072, 18.342], [0.784, 9.08, 22.061], [10.271, 5.275, 18.256], [0.782, 5.583, 22.066], [0.475, 7.288, 18.421], [8.144, 2.273, 15.759], [2.257, 2.083, 23.445], [3.772, 6.853, 16.65], [8.798, 3.831, 23.822], [8.759, 2.088, 21.857], [7.013, 6.957, 14.849], [9.374, 10.174, 17.81], [3.512, 2.09, 21.861], [7.837, 9.858, 15.284], [10.169, 3.832, 22.35], [3.284, 2.058, 19.716], [4.365, 8.572, 15.766], [0.949, 3.633, 18.08], [8.726, 2.049, 19.759], [6.034, 9.081, 22.058], [10.346, 2.966, 15.196], [9.969, 3.709, 20.262], [3.51, 9.08, 21.864], [3.548, 3.832, 23.819], [8.756, 5.581, 21.865], [2.256, 5.581, 23.45], [3.076, 8.886, 19.797], [2.497, 3.472, 14.026], [7.516, 9.997, 17.245], [2.256, 9.081, 23.448], [0.588, 0.355, 18.616], [8.798, 0.335, 23.812], [8.797, 7.332, 23.823], [7.505, 9.081, 23.446], [2.258, 6.423, 17.834], [10.173, 0.333, 22.344], [6.357, 3.831, 23.871], [3.507, 5.581, 21.863], [7.507, 2.083, 23.442], [3.547, 7.331, 23.818], [4.922, 0.333, 22.347], [6.359, 0.334, 23.871], [1.107, 3.831, 23.877], [3.368, 5.749, 19.747], [7.505, 5.581, 23.448], [9.767, 7.475, 16.829], [5.987, 4.169, 18.49], [1.11, 0.333, 23.871], [1.107, 7.334, 23.881], [6.357, 7.333, 23.874], [2.235, 3.908, 19.592], [4.915, 0.54, 20.044], [2.302, 0.291, 20.067], [4.919, 3.832, 22.346], [8.759, 9.078, 21.863], [7.499, 5.631, 18.244], [7.445, 3.647, 19.765], [0.785, 2.084, 22.058], [4.92, 7.33, 22.347], [4.681, 5.627, 17.994], [8.032, 6.705, 16.571], [9.763, 7.134, 20.044], [7.067, 0.94, 18.914], [9.914, 4.312, 14.782], [6.526, 3.773, 16.512], [9.79, 0.727, 15.018], [5.707, 1.146, 19.093], [5.831, 2.283, 13.04], [5.43, 10.436, 16.906], [4.659, 9.312, 16.884], [9.943, 2.231, 18.14], [9.441, 1.995, 15.38], [9.451, 4.215, 13.384], [2.006, 1.777, 18.124], [7.76, 3.598, 15.975], [1.961, 7.248, 20.126], [2.157, 3.906, 16.569], [0.979, 1.918, 12.807], [5.044, 2.194, 18.424], [0.504, 5.187, 14.96], [8.666, 0.033, 14.517], [4.608, 2.133, 15.156]]}, "structure_after_r2SCAN": {"cell_angstrom": [10.5, 10.5, 29.0], "elements": "Si Si O O Si O O Si O Si Si Si O O O O Si Si O O O O Si O O O O O Si O Si O O O O O Si O Si O Si O O O O O O O O O Si O Si Si Si Si O Si O O O O O Si Si O O O O O O Si O Hf O Hf O O O O O O O O O Hf O Hf Hf O O O O O O Hf Hf O Hf Hf O O O O O O Hf Hf O Hf Hf Hf O O Hf O Hf O O Hf O Hf O O Hf Hf O Hf O O O O O O Hf O O O O Hf O Hf O O B O O B O O B O B O O B O O Ba O O B Ba", "tags": "0110000100011010001011010101101001010110101110000001011100011110110101012221211111212112122112121111211222211121222122222222121122211122112211111111111111111111111", "positions_angstrom": [[4.136, 7.156, 6.319], [7.709, 9.924, 12.018], [7.481, 2.811, 10.986], [8.192, 3.64, 8.637], [0.783, 10.255, 5.97], [3.46, 0.611, 9.003], [5.888, 6.121, 8.537], [4.201, 6.379, 11.672], [10.328, 5.417, 7.915], [1.398, 2.364, 6.464], [1.23, 7.497, 5.89], [6.746, 7.178, 13.3], [8.89, 9.522, 10.991], [1.045, 3.868, 6.04], [2.672, 2.874, 10.099], [9.166, 0.664, 8.836], [3.33, 0.616, 7.395], [4.938, 7.411, 8.934], [5.3, 6.596, 12.802], [4.761, 0.127, 6.856], [8.589, 0.294, 13.078], [8.65, 4.948, 15.645], [5.347, 4.935, 7.515], [2.982, 0.796, 11.777], [4.253, 4.158, 8.424], [6.97, 8.645, 12.628], [7.31, 9.97, 7.072], [1.205, 6.313, 9.924], [10.317, 9.192, 10.351], [4.71, 5.647, 6.199], [8.688, 3.457, 10.166], [0.608, 2.029, 7.845], [0.932, 1.259, 5.335], [0.684, 0.083, 9.939], [3.703, 7.352, 7.877], [4.332, 4.872, 11.03], [5.804, 9.42, 7.14], [4.953, 2.31, 10.439], [9.245, 5.419, 12.386], [8.168, 1.87, 6.69], [0.022, 1.383, 9.217], [9.794, 10.191, 6.567], [4.012, 9.081, 17.952], [6.604, 0.406, 11.336], [2.671, 6.63, 12.107], [0.265, 6.257, 5.446], [1.03, 7.616, 7.519], [5.348, 8.243, 6.072], [2.071, 10.156, 6.989], [5.714, 8.797, 8.644], [7.937, 3.423, 7.063], [10.085, 2.552, 10.26], [8.584, 0.428, 7.314], [3.402, 1.386, 10.421], [4.049, 3.731, 9.973], [1.241, 6.944, 11.444], [6.418, 3.913, 6.887], [10.377, 4.962, 6.353], [2.784, 7.264, 5.462], [4.487, 7.405, 10.451], [0.931, 8.533, 11.324], [9.1, 4.833, 10.867], [3.117, 6.195, 14.996], [0.256, 6.779, 8.684], [6.248, 1.974, 11.629], [7.905, 6.232, 12.67], [2.973, 2.084, 6.766], [9.862, 8.012, 9.279], [0.846, 8.879, 5.119], [0.051, 6.358, 12.33], [8.918, 4.305, 6.108], [2.11, 4.91, 14.974], [3.481, 0.661, 23.74], [10.101, 7.658, 22.277], [5.967, 2.409, 21.977], [8.848, 5.659, 19.685], [5.965, 5.908, 21.984], [4.457, 7.663, 20.162], [9.944, 0.854, 20.174], [4.646, 4.362, 20.086], [7.003, 8.523, 17.418], [1.352, 9.384, 18.275], [0.716, 9.407, 21.984], [10.274, 5.546, 18.187], [0.714, 5.909, 21.99], [0.428, 7.579, 18.32], [8.104, 2.608, 15.771], [2.188, 2.41, 23.369], [3.747, 7.187, 16.563], [8.73, 4.158, 23.745], [8.69, 2.414, 21.781], [6.832, 7.144, 14.884], [9.316, 10.544, 17.662], [3.443, 2.416, 21.785], [7.714, 10.309, 15.229], [10.101, 4.159, 22.274], [3.21, 2.384, 19.628], [4.269, 8.941, 15.684], [0.968, 3.931, 17.812], [8.696, 2.39, 19.701], [5.966, 9.408, 21.981], [10.382, 3.255, 15.497], [9.9, 4.026, 20.218], [3.442, 9.407, 21.788], [3.479, 4.158, 23.743], [8.688, 5.908, 21.788], [2.187, 5.907, 23.373], [2.996, 9.201, 19.727], [2.46, 3.817, 13.842], [7.439, 10.362, 17.215], [2.187, 9.407, 23.372], [0.529, 0.683, 18.535], [8.73, 0.661, 23.735], [8.728, 7.658, 23.747], [7.436, 9.407, 23.369], [2.206, 6.738, 17.677], [10.104, 0.659, 22.268], [6.288, 4.157, 23.794], [3.438, 5.908, 21.787], [7.438, 2.41, 23.365], [3.478, 7.658, 23.742], [4.854, 0.659, 22.27], [6.291, 0.66, 23.795], [1.038, 4.157, 23.801], [3.308, 6.068, 19.665], [7.436, 5.907, 23.372], [9.69, 7.779, 16.742], [5.939, 4.515, 18.45], [1.041, 0.66, 23.795], [1.038, 7.661, 23.804], [6.288, 7.659, 23.797], [2.183, 4.225, 19.388], [4.852, 0.904, 19.947], [2.23, 0.632, 19.979], [4.85, 4.158, 22.269], [8.69, 9.405, 21.786], [7.449, 5.986, 18.227], [7.399, 3.974, 19.679], [0.716, 2.41, 21.981], [4.851, 7.656, 22.271], [4.649, 5.973, 17.916], [7.946, 7.03, 16.573], [9.719, 7.454, 19.941], [7.005, 1.294, 18.835], [9.95, 4.549, 14.895], [6.497, 4.158, 16.445], [9.721, 1.106, 14.898], [5.646, 1.504, 19.001], [5.773, 2.377, 13.046], [5.338, 10.789, 16.855], [4.566, 9.662, 16.812], [9.933, 2.572, 18.098], [9.409, 2.301, 15.475], [9.545, 4.254, 13.474], [1.977, 2.072, 17.978], [7.74, 3.943, 15.957], [1.9, 7.537, 20.008], [2.374, 4.158, 16.404], [0.976, 2.119, 12.869], [4.989, 2.55, 18.318], [0.532, 5.44, 15.005], [8.618, 0.348, 14.444], [4.586, 2.46, 15.279]]}, "run_times": ["melt and quench of 2 cells with the learned potential PET-MAD, 64 runs (163 atoms): 2,264 to 5,945 s each on 4 vCPUs (AMD EPYC, Intel Xeon).", "r²SCAN relaxation, 128 runs (163 atoms): 100 to 1,123 s each on 16 vCPUs (AMD EPYC, Intel Xeon).", "HSE06 single point, 4 runs (163 atoms): 363 to 443 s each on 16 vCPUs (AMD EPYC)."]}